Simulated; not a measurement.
{"formula": "NdVO3", "space_group": "P-1", "property": "electronic permittivity and Born charges", "method": {"name": "HSE06 perturbation theory, with the ions held, on the structure from r²SCAN+U (U = 1 eV on V), in its magnetic order", "program": "our DFT code", "known_error": "In our tests of HSE06 on 15 magnetic insulators, beside four in which it gave no value or didn't finish, the electronic permittivity was typically 6% from the measured one, and no crystal's mean error was much over 10%, except in two compounds of Eu, whose values were 20 and 51% too high, but no tested crystal had 4f in the core."}, "notes": ["The indices and the reflectance, at normal incidence, hold well below the gap and above the vibrations, and the polarisability is by Clausius and Mossotti's relation. A single permittivity is a mean over directions, and the single index and the reflectance follow from the mean electronic permittivity. The principal indices are listed lowest first, and the birefringence is their spread.", "Tensors have x along a and y in the plane of a and b, and a Born tensor is that of the atom at its site's listed position, with a row for each direction of the field. An element's sites are numbered in the structure's order.", "The structure's stability wasn't tested in HSE06.", "The remaining notes are on the crystal's structure and ground state.", "Nd is calculated as trivalent, with its 4f electrons held in the core, so their moment and levels are left out. Its PAW file is pslibrary's, regenerated with an added f projector that was set by agreement with VASP.", "In our tests on oxides, the gap in r²SCAN with a U missed measured ones by 0.5 eV on average, and was about as often too wide as too narrow.", "r²SCAN+U can choose the wrong magnetic order, or give one to a crystal that really has none.", "With a U, an order of the d orbitals can distort a crystal far more than it really does."], "caution": "Some of these results are doubtful; see the notes after them.", "values": {"electronic_permittivity": 4.91, "refractive_index": 2.22, "principal_refractive_indices": [2.161, 2.2, 2.286], "birefringence": 0.125, "reflectance_below_the_gap": 0.143, "electronic_polarisability_Å3_per_formula_unit": 8.04, "electronic_permittivity_tensor": [[4.99, -0.22, -0.07], [-0.22, 5.02, -0.04], [-0.07, -0.04, 4.73]], "born_charges_e": [{"site": "Nd1", "mean": 4.09, "tensor": [[4.23, -0.28, -0.01], [-0.14, 4.1, -0.05], [-0.04, -0.05, 3.95]]}, {"site": "Nd2", "mean": 4.09, "tensor": [[4.26, 0.24, -0.03], [0.1, 4.12, -0.04], [-0.05, 0.03, 3.9]]}, {"site": "V1", "mean": 3.65, "tensor": [[3.72, -0.43, -0.04], [-0.44, 3.32, -0.31], [-0.19, -0.21, 3.92]]}, {"site": "V2", "mean": 3.64, "tensor": [[3.85, 0.11, -0.27], [-0.02, 3.93, -0.04], [-0.2, -0.06, 3.14]]}, {"site": "V3", "mean": 3.63, "tensor": [[3.8, -0.23, -0.39], [-0.04, 3.92, 0.01], [-0.29, 0.06, 3.18]]}, {"site": "V4", "mean": 3.66, "tensor": [[3.24, -0.65, 0.01], [-0.59, 3.74, -0.07], [-0.18, -0.04, 4.0]]}, {"site": "O1", "mean": -2.57, "tensor": [[-2.39, 0.33, 0.09], [0.34, -1.99, 0.05], [0.15, 0.05, -3.32]]}, {"site": "O2", "mean": -2.55, "tensor": [[-2.68, -0.55, 0.18], [-0.5, -2.91, 0.23], [0.1, 0.2, -2.08]]}, {"site": "O3", "mean": -2.54, "tensor": [[-2.79, -0.47, 0.05], [-0.55, -2.73, -0.06], [0.05, -0.1, -2.1]]}, {"site": "O4", "mean": -2.63, "tensor": [[-2.81, 0.75, -0.08], [0.78, -3.01, 0.2], [0.03, 0.16, -2.06]]}, {"site": "O5", "mean": -2.62, "tensor": [[-2.81, 0.8, 0.07], [0.73, -2.99, -0.11], [0.06, -0.13, -2.05]]}, {"site": "O6", "mean": -2.57, "tensor": [[-2.32, -0.22, 0.08], [-0.22, -2.04, -0.01], [0.13, -0.05, -3.36]]}]}, "structure": {"cell": {"a": 5.445, "b": 5.587, "c": 7.827, "alpha": 89.75, "beta": 89.77, "gamma": 88.69}, "sites": [["Nd", "2i", 0.0072, 0.5504, 0.2501], ["Nd", "2i", 0.484, 0.0532, 0.2497], ["V", "1a", 0, 0, 0], ["V", "1b", 0, 0, 0.5], ["V", "1e", 0.5, 0.5, 0], ["V", "1h", 0.5, 0.5, 0.5], ["O", "2i", 0.0886, 0.023, 0.7545], ["O", "2i", 0.2009, 0.2878, 0.4537], ["O", "2i", 0.2104, 0.2978, 0.046], ["O", "2i", 0.2936, 0.792, 0.4543], ["O", "2i", 0.2941, 0.793, 0.0449], ["O", "2i", 0.4145, 0.5246, 0.7453]], "relaxed_in": "r²SCAN+U (U = 1 eV on V)", "starting_structure": "a calculated one from the Materials Project"}, "ground_state": {"method": "r²SCAN+U", "program": "our DFT code", "energy_above_hull_meV_per_atom": 0, "magnetic_order_without_4f_moments": "antiferromagnetic"}, "notes_on_the_results": {"notes": ["Where the gap without exact exchange is narrow or closed, as it is here, HSE06's electronic permittivity can be far off.", "The remaining notes are on the crystal's structure and ground state.", "The crystal's structure is within 0.1 Å of space group P2_1/m.", "The crystal's relaxation began in space group Pnma with 20 atoms in the primitive cell, and didn't keep that symmetry.", "Against the structure on which the magnetic orders were first compared, the lowest one's relaxation strains the crystal by up to 2.0% and shifts atoms by up to 0.05 Å."]}, "run_times": {"this_property": ["Our DFT code, HSE06 single point (40 atoms, 16 k-points, spin-polarised): 56 min on 16 vCPUs (AMD EPYC).", "Our DFT code, HSE06 DFPT permittivity and Born charges with their ground state (40 atoms, 16 k-points, spin-polarised): 77 min on 32 vCPUs (AMD EPYC).", "Together these used 56 vCPU-hours."]}}